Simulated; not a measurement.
{"material": "amorphous Hf₅₃Zr₂₇Ti₁₅Al₅ oxide", "family": "amorphous high-κ oxides", "design": {"base": "Hf", "second": "Zr", "second_percent": 27, "third": "Al", "third_percent": 5, "fourth": "Ti", "fourth_percent": 15, "nitrogen": 0}, "nominal_atomic_percent": {"Al": 1.68, "Hf": 17.82, "O": 66.39, "Ti": 5.04, "Zr": 9.08}, "method": "One cell of this glass, which learned potentials quenched from the melt and DFT then relaxed. One cell's values scatter about the glass's. Springs kept the hot anions from pairing. So fast a quench leaves more disorder than a real glass has, and the composition may really crystallise or unmix. VASP then calculated the cells in r²SCAN+rVV10 at one k-point, without spin. A cell counts as relaxed if no force is over 0.15 eV/Å. A learned potential proposes how the ions follow a strain or a field, and directions in which it slides are pinned. That can leave one cell's modulus a fifth too high. The moduli are Voigt's averages, an upper bound. Neighbours are counted within 1.32 times the cation's usual distance to its three nearest anions, and their means are over the cations. The mean bond length averages each kind of bond's median. The formation energy is from the elements' crystals and molecules, whose runs had their own cutoff and k-meshes, with no correction. The electrons' responses are plain r²SCAN's. The spectrum is of independent electrons on a finer mesh, with the empty bands raised by HSE06's shift. Tauc's line is fitted where α is 30,000 to 200,000 per cm, and no gap is given where it ends well below the cells' lowest transitions. The index is at 633 nm, from ε∞ in a finite field, with that spectrum's dispersion.", "check_against_measurements": {"summary": "Against measurements on dense films and bulk glasses of oxides and oxynitrides, this method's mean error, and its root-mean-square error in a change, were: density 1% low and 5% (45 cases); Young's modulus 18% low and 21% (29 cases); index 1% high and 3% (34 cases); dielectric constant κ 3% low and 37% (76 cases); Tauc gap 13% low and 23% (31 cases, and 1 with no value). Over amorphous materials of all sorts, they were 1% high and 2% for 50 bond lengths, and 1% high and 13% for 53 coordination numbers. No formation energy or thermal conductivity was compared.", "properties": {"density": {"bar": "met", "least_change_taken_as_resolved": "12%"}, "Young's modulus": {"bar": "missed, with an error in a change of 21% (23% among films), against a bar of 11% and 64% for predicting no change", "least_change_taken_as_resolved": "26%"}, "refractive index": {"bar": "missed, with an error in a change of 4.1% among films, against a bar of 3.5% and 19% for predicting no change", "least_change_taken_as_resolved": "7%"}, "dielectric constant κ": {"bar": "missed, with an error in a change of 37% (45% among films), against a bar of 15% and 90% for predicting no change", "least_change_taken_as_resolved": "57%"}, "Tauc gap": {"bar": "missed, with an error in a change of 23%, against a bar of 9% and 39% for predicting no change", "least_change_taken_as_resolved": "26%"}, "mean bond length": {"bar": "missed, with an error in a change of 2.7% among films, against a bar of 2% and 22% for predicting no change", "least_change_taken_as_resolved": "4%"}, "mean coordination number": {"bar": "missed, with an error in a change of 13% (15% among films), against a bar of 10% and 69% for predicting no change", "least_change_taken_as_resolved": "17%"}}}, "atoms_in_the_cell": {"Hf": 18, "O": 66, "Ti": 5, "Zr": 10}, "density_g_per_cm3": 7.529, "youngs_modulus_gpa": 153.793, "mean_coordination": 6.455, "mean_bond_length_angstrom": 2.103, "formation_energy_ev_per_atom": -3.654, "bulk_modulus_gpa": 145.959, "shear_modulus_gpa": 58.062, "failures": [], "structure_from_the_learned_potential": {"cubic_cell_side_angstrom": 10.637, "positions_angstrom": {"Hf": [[0.333, 2.192, 7.143], [4.912, 3.538, 10.049], [6.733, 9.118, 3.496], [5.796, 1.026, 1.512], [2.378, 7.207, 2.797], [2.421, 3.567, 1.782], [3.016, 10.415, 3.063], [4.08, 8.146, 5.89], [3.288, 0.728, 7.484], [2.41, 2.621, 4.709], [5.103, 4.595, 4.196], [2.659, 4.766, 7.175], [7.519, 7.172, 5.972], [10.226, 8.726, 3.483], [10.636, 5.132, 4.033], [5.002, 6.728, 8.628], [5.633, 1.203, 4.907], [9.952, 1.903, 3.921]], "O": [[0.766, 8.744, 8.891], [3.755, 10.426, 1.127], [2.492, 2.599, 6.849], [0.77, 3.296, 3.469], [4.094, 2.193, 0.837], [3.481, 10.201, 9.218], [6.454, 2.073, 3.125], [9.451, 8.22, 1.717], [6.505, 7.703, 2.072], [9.022, 4.179, 0.1], [7.805, 8.899, 7.125], [8.839, 3.756, 4.113], [1.287, 6.449, 7.109], [5.926, 5.527, 10.202], [6.733, 5.43, 5.193], [4.223, 6.176, 3.339], [3.378, 4.379, 5.384], [6.027, 3.051, 5.594], [7.232, 10.194, 1.805], [3.917, 2.027, 9.031], [3.824, 4.704, 0.804], [3.553, 0.928, 5.05], [5.881, 8.001, 4.99], [9.217, 2.099, 2.084], [4.079, 4.708, 8.562], [7.123, 10.574, 4.992], [9.472, 5.4, 2.383], [1.396, 9.255, 2.747], [3.276, 7.324, 9.287], [8.691, 9.771, 9.825], [6.725, 2.713, 0.595], [5.21, 8.449, 7.51], [1.255, 7.358, 0.932], [1.379, 10.4, 0.192], [3.272, 8.561, 4.129], [2.581, 9.347, 6.75], [1.467, 1.13, 8.587], [8.962, 3.967, 7.668], [5.202, 0.39, 6.95], [0.604, 7.077, 4.048], [9.229, 5.87, 5.887], [8.368, 8.212, 4.382], [6.295, 4.806, 2.488], [9.019, 1.959, 5.819], [1.542, 2.38, 0.278], [6.731, 3.376, 8.838], [10.165, 0.316, 7.507], [0.836, 3.928, 8.451], [0.602, 4.163, 5.944], [9.571, 1.889, 9.644], [9.849, 6.073, 8.94], [6.978, 6.209, 7.749], [7.634, 0.878, 7.868], [1.803, 5.286, 2.894], [3.946, 6.404, 6.729], [9.632, 10.555, 4.071], [3.747, 7.738, 1.351], [0.862, 4.701, 0.55], [3.846, 3.256, 3.292], [2.149, 1.498, 2.84], [0.841, 1.429, 5.348], [6.336, 0.567, 10.054], [10.428, 8.817, 5.994], [8.224, 6.699, 0.036], [6.137, 8.304, 9.815], [5.123, 10.496, 3.303]], "Ti": [[2.918, 1.012, 10.404], [0.181, 3.386, 10.162], [7.617, 1.824, 9.398], [1.061, 8.353, 7.169], [10.323, 5.347, 7.371]], "Zr": [[10.52, 10.569, 9.511], [7.708, 8.625, 0.482], [7.866, 5.195, 9.275], [10.145, 6.327, 0.708], [7.886, 3.837, 5.912], [5.208, 6.256, 1.484], [2.589, 8.661, 10.528], [8.032, 3.652, 1.994], [6.368, 9.885, 8.37], [8.886, 10.341, 6.115]]}}, "structure_relaxed_by_dft": {"cubic_cell_side_angstrom": 10.613, "positions_angstrom": {"Hf": [[0.307, 2.193, 7.148], [4.906, 3.519, 10.02], [6.706, 9.104, 3.487], [5.786, 1.033, 1.506], [2.373, 7.186, 2.799], [2.413, 3.543, 1.781], [2.996, 10.403, 3.064], [4.078, 8.131, 5.881], [3.263, 0.724, 7.439], [2.384, 2.635, 4.705], [5.081, 4.591, 4.201], [2.659, 4.752, 7.166], [7.515, 7.153, 5.946], [10.205, 8.719, 3.467], [10.607, 5.131, 4.032], [5.003, 6.693, 8.592], [5.592, 1.193, 4.894], [9.912, 1.906, 3.929]], "O": [[0.751, 8.709, 8.875], [3.759, 10.399, 1.126], [2.484, 2.6, 6.843], [0.755, 3.29, 3.47], [4.086, 2.185, 0.833], [3.511, 10.169, 9.185], [6.446, 2.081, 3.121], [9.434, 8.208, 1.696], [6.499, 7.69, 2.061], [9.001, 4.163, 0.103], [7.765, 8.874, 7.101], [8.797, 3.747, 4.123], [1.29, 6.44, 7.085], [5.925, 5.499, 10.175], [6.712, 5.416, 5.189], [4.212, 6.174, 3.341], [3.368, 4.366, 5.371], [5.997, 3.03, 5.592], [7.222, 10.185, 1.804], [3.924, 2.011, 8.998], [3.813, 4.688, 0.798], [3.513, 0.918, 5.036], [5.871, 7.985, 4.976], [9.197, 2.098, 2.079], [4.091, 4.687, 8.534], [7.104, 10.566, 4.966], [9.444, 5.388, 2.384], [1.392, 9.238, 2.72], [3.275, 7.282, 9.261], [8.633, 9.781, 9.779], [6.692, 2.728, 0.591], [5.202, 8.418, 7.492], [1.265, 7.334, 0.927], [1.401, 10.378, 0.178], [3.255, 8.554, 4.125], [2.574, 9.332, 6.74], [1.474, 1.091, 8.545], [8.965, 3.96, 7.665], [5.182, 0.36, 6.902], [0.592, 7.069, 4.035], [9.222, 5.867, 5.872], [8.352, 8.207, 4.365], [6.271, 4.799, 2.494], [9.002, 1.96, 5.84], [1.556, 2.38, 0.244], [6.721, 3.355, 8.798], [10.137, 0.301, 7.492], [0.86, 3.927, 8.442], [0.613, 4.157, 5.938], [9.579, 1.896, 9.571], [9.872, 6.051, 8.952], [6.976, 6.185, 7.728], [7.603, 0.878, 7.843], [1.802, 5.266, 2.916], [3.948, 6.377, 6.693], [9.613, 10.536, 4.071], [3.748, 7.727, 1.36], [0.848, 4.674, 0.601], [3.841, 3.24, 3.289], [2.132, 1.51, 2.812], [0.826, 1.434, 5.348], [6.317, 0.575, 10.043], [10.396, 8.79, 5.975], [8.208, 6.696, 0.016], [6.11, 8.276, 9.792], [5.101, 10.482, 3.289]], "Ti": [[2.929, 0.997, 10.366], [0.187, 3.387, 10.144], [7.606, 1.812, 9.372], [1.058, 8.337, 7.15], [10.312, 5.34, 7.36]], "Zr": [[10.494, 10.529, 9.481], [7.684, 8.612, 0.485], [7.856, 5.176, 9.267], [10.126, 6.323, 0.704], [7.841, 3.817, 5.932], [5.195, 6.239, 1.475], [2.607, 8.632, 10.506], [8.001, 3.65, 2.013], [6.335, 9.859, 8.362], [8.852, 10.311, 6.1]]}}, "run_times": ["melt and quench on the learned potential PET-MAD-S 1.6 (with VASP's single points, to correct its pressure), 6 runs (99 to 101 atoms): 4,693 to 10,815 s each on 4 vCPUs (AMD EPYC, Intel Xeon).", "r²SCAN+rVV10 relaxation in VASP, 6 runs (99 to 101 atoms): 492 to 1,684 s each on 16 vCPUs (AMD EPYC, Intel Xeon).", "r²SCAN response to a field in VASP, 4 runs (101 atoms): 1,739 to 2,187 s each on 16 vCPUs (AMD EPYC).", "r²SCAN+rVV10 force constants in VASP, 4 runs (101 atoms): 813 to 1,020 s each on 16 vCPUs (AMD EPYC, Intel Xeon).", "r²SCAN+rVV10 elastic constants in VASP, 6 runs (99 to 101 atoms): 1,218 to 2,927 s each on 16 vCPUs (AMD EPYC, Intel Xeon).", "HSE06 levels in VASP, 4 runs (101 atoms): 277 to 307 s each on 16 vCPUs (AMD EPYC).", "r²SCAN optical spectrum in VASP, 4 runs (101 atoms): 989 to 1,489 s each on 16 vCPUs (AMD EPYC, Intel Xeon)."]}